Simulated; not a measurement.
{"material": "amorphous Ti₀.₆Hf₀.₄O₂ on GaSb", "family": "amorphous insulators on silicon, germanium and other cubic channels", "design": {"channel": "GaSb", "host": "Ti", "guest": "Hf", "share": 0.4, "nitrogen": 0}, "what": "one cell of amorphous Ti₀.₆Hf₀.₄O₂", "formula": "Hf14Ti21O70", "method": "Quenched from the melt with the learned potential PET-MAD, which also gave the vibrations, and relaxed with its cell in r²SCAN (our DFT code). The gap with vibrations is from one snapshot, so its difference from the gap at rest is noisy. A gap is at Γ. It passes over one filled level for every 20 anions, and up to as many empty ones that are spread over fewer than ten atoms. The optical permittivity is from r²SCAN in VASP.", "check_against_measurements": {"summary": "This method failed its check, against internal photoemission from one group on 12 channels and photoemission from seven groups on silicon. Between channels, a change in the insulator's conduction edge over the channel's valence edge was 0.68 eV off (root mean square), where 0.5 was allowed and predicting no change gives 0.70. A change of insulator was 0.69 eV off for electrons, against 0.64, and 0.87 for holes, against 0.92. Without silica, both were about twice as far off as predicting no change. Against internal photoemission, the conduction edges of insulators other than silica lay 0.5 eV too low on silicon, on average, and 0.5 eV too high on germanium. Barriers for holes were 0.7 eV too high on average, and Al₂O₃'s and HfO₂'s on silicon 0.9 to 2.3 eV too high. Nine of the alloy channels weren't compared, SiGe among them. The channel's gap, which the barrier for electrons subtracts, is unchecked, as are the density, the permittivity and the bonds.", "properties": {}}, "caveats": ["By our own rule, a cell is partly crystallised if its cations' strongest Bragg peak is over half a perfect crystal's. Glassy ones have 0.15 to 0.4 of it, and some lie between.", "The hybrid's gaps of these glasses can miss those of real films by about 2 eV either way. Silica's is 9.9 eV against a measured 8.9 (Afanas'ev and Stesmans, 2000)."], "quench_ps": 14.1, "partly_crystallised": false, "density_g_cm3": 5.521, "optical_permittivity_zz": 4.596, "gap_ev": {"r2scan": 3.49, "hse06": 4.731, "dielectric_dependent_pbe0": 5.183, "dielectric_dependent_pbe0_with_vibrations": 4.698}, "cations": {"Hf": {"anions_around": 6.429, "median_bond_angstrom": 2.092}, "Ti": {"anions_around": 5.381, "median_bond_angstrom": 1.928}}, "largest_force_left_ev_angstrom": 0.035, "structure_from_learned_potential": {"lattice_angstrom": [[11.178, 0.0, 0.0], [0.0, 11.178, 0.0], [0.0, 0.0, 11.178]], "sites_fractional": [["O", 0.8492, 0.0045, 0.837], ["O", 0.603, 0.335, 0.2952], ["O", 0.0615, 0.4276, 0.0784], ["O", 0.4062, 0.6955, 0.9999], ["O", 0.0169, 0.6391, 0.9461], ["O", 0.2098, 0.7112, 0.1269], ["Hf", 0.4723, 0.2129, 0.0582], ["Ti", 0.11, 0.5904, 0.0613], ["Ti", 0.5257, 0.2028, 0.372], ["Hf", 0.6145, 0.9816, 0.1847], ["Hf", 0.263, 0.8004, 0.6841], ["Hf", 0.2388, 0.3788, 0.7461], ["Ti", 0.7622, 0.9671, 0.7078], ["O", 0.5339, 0.5502, 0.1522], ["O", 0.2735, 0.1915, 0.0885], ["O", 0.3975, 0.3713, 0.1368], ["Ti", 0.3362, 0.101, 0.7869], ["O", 0.808, 0.4353, 0.0507], ["O", 0.8739, 0.1224, 0.0431], ["Ti", 0.0063, 0.1945, 0.3422], ["O", 0.4262, 0.5197, 0.5661], ["O", 0.2279, 0.2218, 0.8207], ["Ti", 0.909, 0.4516, 0.1727], ["Hf", 0.1274, 0.8166, 0.2554], ["O", 0.8922, 0.0624, 0.3136], ["O", 0.3795, 0.4576, 0.8224], ["O", 0.3376, 0.5015, 0.3396], ["O", 0.7801, 0.923, 0.1489], ["O", 0.6378, 0.06, 0.8015], ["O", 0.5981, 0.86, 0.3453], ["Ti", 0.7228, 0.7091, 0.836], ["Ti", 0.787, 0.6253, 0.6009], ["O", 0.5952, 0.5718, 0.8962], ["Ti", 0.4879, 0.459, 0.2704], ["O", 0.992, 0.1257, 0.4962], ["O", 0.6175, 0.9778, 0.5808], ["O", 0.559, 0.3561, 0.9811], ["O", 0.4934, 0.8885, 0.0874], ["Hf", 0.6216, 0.2123, 0.6974], ["O", 0.8413, 0.2695, 0.4213], ["O", 0.6312, 0.1111, 0.0568], ["O", 0.6054, 0.8274, 0.8606], ["O", 0.0763, 0.1155, 0.1973], ["Ti", 0.2353, 0.3848, 0.411], ["O", 0.146, 0.9676, 0.3574], ["O", 0.4107, 0.8163, 0.5338], ["O", 0.1868, 0.3533, 0.2561], ["Hf", 0.3757, 0.6482, 0.4458], ["O", 0.0909, 0.4668, 0.772], ["O", 0.3982, 0.292, 0.4097], ["Hf", 0.0174, 0.9453, 0.4871], ["O", 0.2453, 0.6479, 0.5823], ["O", 0.6239, 0.2334, 0.5091], ["Ti", 0.3757, 0.7836, 0.1455], ["O", 0.1155, 0.8406, 0.586], ["O", 0.61, 0.3892, 0.7344], ["O", 0.4304, 0.1302, 0.9106], ["O", 0.7376, 0.6972, 0.2069], ["O", 0.4129, 0.062, 0.4397], ["O", 0.7568, 0.7047, 0.4625], ["Hf", 0.0884, 0.6603, 0.4931], ["O", 0.3393, 0.9222, 0.8147], ["O", 0.998, 0.8724, 0.1335], ["O", 0.4316, 0.1785, 0.6703], ["O", 0.2769, 0.9193, 0.1875], ["O", 0.1941, 0.1918, 0.3976], ["Ti", 0.4519, 0.8106, 0.8855], ["Ti", 0.6532, 0.6989, 0.3402], ["Ti", 0.7539, 0.1094, 0.9246], ["Ti", 0.3055, 0.1606, 0.5353], ["O", 0.9586, 0.633, 0.6205], ["O", 0.647, 0.0777, 0.3421], ["Hf", 0.5067, 0.5401, 0.7142], ["Ti", 0.8592, 0.7607, 0.1212], ["O", 0.4543, 0.1209, 0.2199], ["Hf", 0.2533, 0.0887, 0.2462], ["O", 0.8223, 0.5612, 0.8051], ["Hf", 0.4446, 0.5067, 0.0012], ["O", 0.8032, 0.7962, 0.7259], ["O", 0.8047, 0.7396, 0.978], ["O", 0.6418, 0.6518, 0.6779], ["Hf", 0.716, 0.4294, 0.8985], ["O", 0.1418, 0.7155, 0.78], ["O", 0.2449, 0.3198, 0.5792], ["Ti", 0.7363, 0.391, 0.4117], ["O", 0.5608, 0.5672, 0.3866], ["O", 0.9774, 0.6251, 0.173], ["O", 0.1154, 0.4846, 0.449], ["O", 0.7505, 0.255, 0.854], ["O", 0.8469, 0.9482, 0.5491], ["O", 0.997, 0.7873, 0.3872], ["Ti", 0.2161, 0.35, 0.1045], ["O", 0.7791, 0.1396, 0.6475], ["O", 0.2444, 0.0523, 0.6309], ["O", 0.8074, 0.4835, 0.3065], ["Ti", 0.9293, 0.0276, 0.1541], ["Ti", 0.5145, 0.9303, 0.4747], ["Hf", 0.7806, 0.1057, 0.472], ["O", 0.9544, 0.3123, 0.2431], ["O", 0.2151, 0.7075, 0.3687], ["O", 0.7604, 0.4752, 0.5499], ["O", 0.2573, 0.4968, 0.0213], ["O", 0.4113, 0.7072, 0.7642], ["O", 0.4315, 0.7284, 0.2804], ["Ti", 0.0183, 0.6092, 0.7847]]}, "structure_after_r2scan": {"lattice_angstrom": [[10.9, 0.051, -0.187], [0.051, 10.959, -0.106], [-0.187, -0.106, 11.646]], "sites_fractional": [["O", 0.865, 0.0138, 0.8352], ["O", 0.5978, 0.3371, 0.2947], ["O", 0.0594, 0.4196, 0.0858], ["O", 0.3879, 0.7007, 0.9897], ["O", 0.0357, 0.64, 0.9388], ["O", 0.2236, 0.6827, 0.1417], ["Hf", 0.4753, 0.2085, 0.0578], ["Ti", 0.1133, 0.581, 0.0574], ["Ti", 0.5337, 0.2077, 0.3775], ["Hf", 0.621, 0.9914, 0.1984], ["Hf", 0.2517, 0.8166, 0.6708], ["Hf", 0.2254, 0.3745, 0.7399], ["Ti", 0.7782, 0.9762, 0.706], ["O", 0.4916, 0.5829, 0.1458], ["O", 0.278, 0.1785, 0.0893], ["O", 0.4001, 0.3698, 0.1365], ["Ti", 0.3352, 0.1, 0.7846], ["O", 0.7979, 0.4422, 0.0582], ["O", 0.8808, 0.1144, 0.0429], ["Ti", 0.0077, 0.1978, 0.3428], ["O", 0.4398, 0.5227, 0.5593], ["O", 0.2154, 0.2135, 0.8082], ["Ti", 0.9105, 0.4489, 0.1722], ["Hf", 0.1331, 0.8004, 0.2515], ["O", 0.9055, 0.0562, 0.3171], ["O", 0.3706, 0.4569, 0.8119], ["O", 0.3459, 0.4952, 0.3448], ["O", 0.7872, 0.9266, 0.1594], ["O", 0.6458, 0.0546, 0.7958], ["O", 0.6001, 0.8823, 0.3494], ["Ti", 0.7204, 0.7144, 0.8421], ["Ti", 0.773, 0.6429, 0.5987], ["O", 0.587, 0.5732, 0.896], ["Ti", 0.4827, 0.4704, 0.2616], ["O", 0.9932, 0.1322, 0.4928], ["O", 0.6191, 0.9898, 0.5818], ["O", 0.5552, 0.3588, 0.9835], ["O", 0.5121, 0.8651, 0.1219], ["Hf", 0.6226, 0.2107, 0.6974], ["O", 0.8423, 0.2839, 0.4183], ["O", 0.6317, 0.1037, 0.0563], ["O", 0.5942, 0.8254, 0.8741], ["O", 0.0859, 0.1131, 0.2025], ["Ti", 0.2382, 0.3731, 0.4107], ["O", 0.1573, 0.9558, 0.3532], ["O", 0.4087, 0.816, 0.5398], ["O", 0.195, 0.3422, 0.257], ["Hf", 0.3673, 0.6495, 0.4561], ["O", 0.0832, 0.4789, 0.7572], ["O", 0.3978, 0.285, 0.4287], ["Hf", 0.0099, 0.9442, 0.463], ["O", 0.2355, 0.6488, 0.5815], ["O", 0.6237, 0.2339, 0.5163], ["Ti", 0.3975, 0.7567, 0.1549], ["O", 0.1048, 0.8387, 0.5646], ["O", 0.6117, 0.3889, 0.7398], ["O", 0.4308, 0.138, 0.906], ["O", 0.7337, 0.7029, 0.2143], ["O", 0.413, 0.0574, 0.4328], ["O", 0.7257, 0.725, 0.4724], ["Hf", 0.0744, 0.6551, 0.4878], ["O", 0.328, 0.9248, 0.8134], ["O", 0.0052, 0.869, 0.1318], ["O", 0.4302, 0.177, 0.6717], ["O", 0.2878, 0.8995, 0.1909], ["O", 0.1941, 0.1863, 0.399], ["Ti", 0.4346, 0.8025, 0.8759], ["Ti", 0.6398, 0.711, 0.335], ["Ti", 0.7588, 0.1047, 0.9255], ["Ti", 0.3071, 0.1539, 0.5364], ["O", 0.9475, 0.6403, 0.6151], ["O", 0.666, 0.0965, 0.343], ["Hf", 0.5014, 0.5388, 0.7135], ["Ti", 0.8564, 0.7614, 0.1265], ["O", 0.4609, 0.1192, 0.2219], ["Hf", 0.2633, 0.0728, 0.2523], ["O", 0.8221, 0.5639, 0.8196], ["Hf", 0.4353, 0.5059, 0.9911], ["O", 0.8016, 0.8015, 0.7352], ["O", 0.8033, 0.7431, 0.985], ["O", 0.637, 0.6561, 0.6902], ["Hf", 0.716, 0.4326, 0.9017], ["O", 0.1253, 0.7406, 0.7659], ["O", 0.239, 0.3132, 0.5799], ["Ti", 0.7397, 0.4186, 0.4002], ["O", 0.5934, 0.5491, 0.3653], ["O", 0.9797, 0.6273, 0.1619], ["O", 0.1138, 0.4756, 0.4451], ["O", 0.7522, 0.2534, 0.8637], ["O", 0.8531, 0.9543, 0.5517], ["O", 0.988, 0.781, 0.3706], ["Ti", 0.2187, 0.3361, 0.1089], ["O", 0.7893, 0.151, 0.6533], ["O", 0.255, 0.0313, 0.6224], ["O", 0.8355, 0.4997, 0.3119], ["Ti", 0.9386, 0.0257, 0.1566], ["Ti", 0.5152, 0.9282, 0.4806], ["Hf", 0.7905, 0.1235, 0.4818], ["O", 0.9418, 0.3013, 0.2347], ["O", 0.2076, 0.693, 0.3716], ["O", 0.7527, 0.4897, 0.5432], ["O", 0.2503, 0.4734, 0.0061], ["O", 0.398, 0.7056, 0.7539], ["O", 0.4476, 0.7241, 0.3108], ["Ti", 0.0113, 0.6252, 0.7805]]}, "run_times": ["r²SCAN and HSE06 on the channel's crystal in our DFT code (8 atoms): 64 s on 16 vCPUs (AMD EPYC).", "melt, quench and vibrations of the glass with PET-MAD, 6 runs (105 atoms): 894 to 1,101 s each on 4 vCPUs (Intel Xeon).", "r²SCAN relaxation of the glass in our DFT code, 6 runs (105 atoms): 194 to 494 s each on 16 vCPUs (AMD EPYC).", "levels of the glass in our DFT code, once with HSE06 and twice with dielectric-dependent PBE0, 6 runs (105 atoms): 345 to 821 s each on 16 vCPUs (AMD EPYC, Intel Xeon).", "melt and quench of the insulator on the channel with PET-MAD, 10 runs (250 atoms): 486 to 1,178 s each on 16 vCPUs (AMD EPYC, Intel Xeon).", "r²SCAN relaxation of the stack in our DFT code, 10 runs (250 atoms): 453 to 1,025 s each on 16 vCPUs (AMD EPYC, Intel Xeon)."]}